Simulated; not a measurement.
{"formula": "Fr2ICl", "space_group": "R-3m", "property": "electric field gradients and quadrupole couplings", "method": {"name": "r²SCAN+rVV10", "program": "dft", "known_error": "In our tests on 74 crystals, 83 quadrupole couplings of various elements lay typically 10% from the measured ones, and within 25% four times in five, though small ones can be far off."}, "notes": ["The gradients are for atoms at rest. Vzz is the tensor's principal value of largest size. A coupling is the size of eQVzz/h, for the isotope's tabulated quadrupole moment Q (Stone, IAEA, INDC(NDS)-0833, 2021).", "Spin–orbit coupling is left out, which can move the gradients at and beside I. In our tests it moved some heavy elements' by next to nothing, and Bi's in Bi₂Se₃ by over half.", "We haven't compared a gradient at Fr with measurement, so the known error doesn't cover it.", "The remaining notes are on the crystal's structure and ground state.", "Nearly all the compounds of Fr from which the hull is built are copies of like elements' compounds, so a missing competing phase is likelier than usual.", "The gap of a halide in r²SCAN+rVV10 is typically 25 to 35% too narrow, by our tests.", "With spin–orbit coupling a gap in r²SCAN+rVV10 is usually too narrow, so it needn't be nearer the real one than the gap without."], "values": {"sites": {"Fr": {"Vzz_1e21_V_per_m2": 1.62, "asymmetry": 0.0}, "I": {"Vzz_1e21_V_per_m2": 2.56, "asymmetry": 0.0, "isotope": "127I", "quadrupole_coupling_size_MHz": 42.6, "highest_NQR_line_MHz": 12.8}, "Cl": {"Vzz_1e21_V_per_m2": -0.45, "asymmetry": 0.0, "Vzz_axis": "along c", "isotope": "35Cl", "quadrupole_coupling_size_MHz": 0.889, "highest_NQR_line_MHz": 0.445}}}, "structure": {"cell": {"a": 5.25, "c": 25.731}, "sites": [["Fr", "6c", 0, 0, 0.2396], ["I", "3a", 0, 0, 0], ["Cl", "3b", 0, 0, 0.5]], "relaxed_in": "r²SCAN+rVV10", "starting_structure": "a guess, made by putting other elements into another crystal's structure, with its cell estimated from like compounds, by learned potentials and a fit to DFT's volumes"}, "ground_state": {"method": "r²SCAN+rVV10", "program": "dft", "energy_above_hull_meV_per_atom": 60, "magnetic_order": "none"}, "notes_on_the_results": {"notes": ["By Löwdin's projections, Cl's p orbital along the axis of Vzz holds 1.94 electrons, and the two across it 1.94 each on average. These counts move charge from anions to cations, so they compare only between sites with like neighbours, and to about 0.03 electron. In our tests an imbalance of under 0.2 electron followed the gradient poorly."]}, "run_times": {"this_property": ["r²SCAN+rVV10 single point with electric field gradients (4 atoms, 196 k-points): 19 s on 4 vCPUs (Intel Xeon).", "r²SCAN+rVV10 single point (4 atoms, 196 k-points): 24 s on 4 vCPUs (Intel Xeon).", "Together these used 2.9 vCPU-minutes."]}}